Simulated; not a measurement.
{"formula": "C6H20I4N2O2Pb", "space_group": "P2_1/c", "property": "spin–orbit splittings at the band edges", "method": {"name": "r²SCAN with spin–orbit coupling", "program": "dft", "known_error": "In our tests on 11 semiconductors with no atom heavier than tellurium, r²SCAN's split-off energies were typically 5% under the measured ones (in Carrier and Wei, arXiv:cond-mat/0403409), while its gaps are usually too narrow, and its spin splittings have had only one test against measurement (Sakano et al., arXiv:1205.3005)."}, "notes": ["The bands, and so the gap, were made self-consistent with spin–orbit coupling, with no atom moved.", "The crystal has an inversion, which with time reversal keeps every level twofold, so no band's spins are split.", "Coordinates of k are in the reciprocal axes of the conventional cell.", "The remaining notes are on the crystal's structure and ground state.", "The gap in r²SCAN+rVV10 is typically 20 to 30% too narrow, by our tests.", "With spin–orbit coupling a gap in r²SCAN+rVV10 is usually too narrow, so it needn't be nearer the real one than the gap without."], "caution": "The crystal's structure or ground state is in some doubt; see the notes after the results.", "values": {"r²SCAN_gap_without_the_coupling_eV": 2.27, "r²SCAN_gap_with_the_coupling_eV": 1.4, "valence_top_at": "zone-boundary point k = (0.5, 0, 0)", "conduction_bottom_at": "zone-boundary point k = (0.5, 0, 0)", "valence_spin_splitting_meV": 0, "valence_spin_splitting_coefficient_α_eV_Å": 0, "conduction_spin_splitting_meV": 0, "conduction_spin_splitting_coefficient_α_eV_Å": 0}, "structure": {"cell": {"a": 10.587, "b": 9.159, "c": 9.081, "beta": 94.34}, "sites": [["N", "4e", 0.2559, 0.0645, 0.6044], ["H", "4e", 0.2009, -0.0063, 0.6597], ["H", "4e", 0.1953, 0.5099, 0.8918], ["H", "4e", 0.2096, 0.1627, 0.5924], ["H", "4e", 0.2918, 0.7216, 0.0221], ["H", "4e", 0.3406, 0.0843, 0.6672], ["H", "4e", 0.3203, 0.7059, 0.7533], ["H", "4e", 0.3405, 0.0862, 0.4055], ["H", "4e", 0.436, 0.6268, 0.0608], ["H", "4e", 0.4404, 0.6936, 0.3553], ["H", "4e", 0.46, 0.5564, 0.6939], ["Pb", "2a", 0, 0, 0], ["C", "4e", 0.2848, 0.0038, 0.4581], ["C", "4e", 0.3549, 0.6396, 0.9796], ["C", "4e", 0.4, 0.6976, 0.8365], ["O", "4e", 0.4959, 0.6064, 0.7819], ["I", "4e", 0.0274, 0.7157, 0.2183], ["I", "4e", 0.2952, 0.0649, 0.0134]], "relaxed_in": "r²SCAN+rVV10", "starting_structure": "a measured one from the Crystallography Open Database"}, "ground_state": {"method": "r²SCAN+rVV10", "program": "dft", "energy_above_hull_meV_per_atom": 76, "magnetic_order": "none"}, "notes_on_the_results": {"notes": ["Without the coupling, neither edge is a threefold level that lies clear of the other bands, so no split-off energy is given.", "The remaining notes are on the crystal's structure and ground state.", "The ground state's band edges weren't searched for again with spin–orbit coupling, so its gap with that may be too wide."]}, "run_times": {"this_property": ["r²SCAN single point, 2 runs (70 atoms): 9 s (12 k-points) and 24 s (54 k-points) on 16 vCPUs (AMD EPYC).", "r²SCAN single point with band energies, 4 runs (70 atoms, 12 k-points): from 12 s (bands at 6 k-points) to 46 s (bands at 59 k-points) on 16 vCPUs (AMD EPYC), summing to 93 s.", "r²SCAN+SOC single point with band energies (70 atoms, 12 k-points, with a search for the band edges over many further k-points): 43 s on 16 vCPUs (AMD EPYC).", "Together these used 45 vCPU-minutes."]}}